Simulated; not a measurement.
{"formula": "Ta2Ru3", "space_group": "I4/mmm", "property": "Mössbauer parameters", "of": {"nucleus": "99Ru"}, "method": {"name": "r²SCAN", "program": "dft", "known_error": "In our tests its isomer shifts missed 11 measured ones by 0.06 mm/s on average, of a range of 1.9."}, "notes": ["The parameters are for atoms at rest. Velocities are for the γ ray of 89.4 keV. The coupling is eQVzz, for the excited level's tabulated quadrupole moment Q of +231 mb (Stone, IAEA, INDC(NDS)-0833, 2021). A site's number counts its element's sites in the structure's order.", "The hyperfine field rests on the calculated magnetic order, leaves out its orbital and dipolar parts, which can be as large, and isn't given as a value. In our tests on two oxides, with parallel spins, it was 0.9 and 2.9 times the measured one.", "The isomer shift is against Ru metal, from the density at the nucleus by a straight line that is fitted to the measured shifts of 11 sites. Four of those are complex ions, which we calculated in salts of our own choice. We haven't compared this nucleus's calculated couplings with measured ones.", "Spin–orbit coupling is left out, which can move the gradients at and beside Ta. In our tests it moved some heavy elements' by next to nothing, and Bi's in Bi₂Se₃ by over half.", "The gradients are those of the magnetic state, whose order, uneven filling of the orbitals or slight distortion can give a site a gradient or an asymmetry that the structure's symmetry forbids."], "caution": "The crystal's structure or ground state is in some doubt; see the notes after the results.", "values": {"sites": {"Ru1": {"isomer_shift_mm_per_s": -0.07, "quadrupole_coupling_mm_per_s": -0.28, "Vzz_1e21_V_per_m2": -3.56, "asymmetry": 0, "Vzz_axis": "along c (towards a neighbouring Ru)", "contact_hyperfine_field_T": null}, "Ru2": {"isomer_shift_mm_per_s": -0.14, "quadrupole_coupling_mm_per_s": -0.31, "Vzz_1e21_V_per_m2": -3.97, "asymmetry": 0, "Vzz_axis": "along c", "contact_hyperfine_field_T": null}}, "mean_isomer_shift_mm_per_s": -0.12}, "structure": {"cell": {"a": 3.165, "c": 15.589}, "sites": [["Ta", "4e", 0, 0, 0.3941], ["Ru", "2a", 0, 0, 0], ["Ru", "4e", 0, 0, 0.1893]], "relaxed_in": "r²SCAN", "starting_structure": "a calculated one, made by putting other elements into a structure from the Materials Project or the Crystallography Open Database and relaxing it with the learned potential PET-OMat"}, "ground_state": {"method": "r²SCAN", "program": "dft", "energy_above_hull_meV_per_atom": 103, "magnetic_order": "ferromagnetic", "kind_of_order_is_decided_in_this_method": false}, "notes_on_the_results": {"notes": ["At Ru1 the calculation gives a contact hyperfine field of +1.3 T, counted as positive along the crystal's net spin moment.", "At Ru2 the calculation gives a contact hyperfine field of −7.1 T, counted as positive along the crystal's net spin moment.", "By Löwdin's projections, Ru1's d orbitals hold 7.33 electrons, and dxy + dx²−y² − (dxz + dyz)/2 − dz² is +0.04, with z along the axis of Vzz; Ru2's d orbitals hold 7.33 electrons, and dxy + dx²−y² − (dxz + dyz)/2 − dz² is −0.02, with z along the axis of Vzz. These counts move charge from anions to cations, so they compare only between sites with like neighbours, and to about 0.03 electron. A positive imbalance makes Vzz more positive, but uneven p orbitals, which aren't counted, often outweigh it.", "The remaining notes are on the crystal's structure and ground state.", "The magnetic order is undecided, since the lowest states are too close to rank with confidence. DFT often gives a metal weak moments that the real one lacks, so this one's may not be real."]}, "run_times": {"this_property": ["r²SCAN single point with electric field gradients (5 atoms, 5,400 k-points, spin-polarised): 37 s on 16 vCPUs (AMD EPYC).", "r²SCAN single point with electric field gradients (5 atoms, 2,304 k-points, spin-polarised): 53 s on 4 vCPUs (AMD EPYC).", "r²SCAN single point (5 atoms, 1,152 k-points, spin-polarised): 33 s on 4 vCPUs (AMD EPYC).", "Together these used 16 vCPU-minutes."]}}